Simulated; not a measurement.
{"formula": "K4La3NpSe8", "space_group": "R-3m", "property": "effective masses", "method": {"name": "r²SCAN+rVV10 without spin–orbit coupling or phonons, as the bare bands' conductivity masses, averaged over each edge's carriers at 300 K", "program": "The DFT code and BoltzTraP2 26.3.1", "known_error": "We have no test on magnets or on f bands, whose masses depend strongly on the functional."}, "notes": ["A carrier's mass is the harmonic mean over directions.", "The distance to the next band is the least at one k-point, among the states within 0.1 eV of the edge.", "A density-of-states mass is that of one band with both spins which would hold as many carriers.", "Spin–orbit coupling splits a degenerate valence top, and can make the holes' density-of-states mass lighter.", "The moments are held in their order, which a real crystal may have lost at 300 K. Another order, even of nearly the same energy, can halve or double a heavy mass.", "The calculated cell is nearly 4 copies of a smaller one. That folds the bands, so the next band can be the same one, brought from another wavevector.", "In reality an actinide's 5f bands are much changed by spin–orbit coupling and by correlation, which are left out, so the figures for any edge that is made of them are only a rough guide.", "The remaining notes are on the crystal's structure and ground state.", "A partly filled 5f shell has several states in r²SCAN, and a calculation can end in one that is up to 0.1 eV per atom above the lowest, with another gap and another ranking of the magnetic orders.", "The ground state's moments on neptunium are the spins alone, without the orbital moments that spin–orbit coupling brings. The real moments on neptunium, and their order, may be quite different, or they may vanish.", "r²SCAN puts the filled 5f levels of neptunium too high and the empty ones too low, so the real gap may be much wider than r²SCAN's.", "With spin–orbit coupling a gap in r²SCAN+rVV10 is usually too narrow, so it needn't be nearer the real one than the gap without.", "r²SCAN+rVV10 can choose the wrong magnetic order, or give one to a crystal that really has none."], "caution": "Some of these results are doubtful; see the notes after them.", "structure": {"cell": {"a": 8.78, "c": 22.6}, "sites": [["K", "3a", 0, 0, 0], ["K", "9e", 0.5, 0, 0], ["La", "9d", 0.5, 0, 0.5], ["Np", "3b", 0, 0, 0.5], ["Se", "6c", 0, 0, 0.239], ["Se", "18h", 0.1643, 0.8357, 0.5714]], "relaxed_in": "r²SCAN+rVV10", "starting_structure": "a calculated one from the Alexandria database"}, "values": {"electron_mass_mₑ": 0.67, "electron_masses_by_direction_mₑ": {"in the ab plane": 0.61, "along c": 0.82}, "electron_density_of_states_mass_mₑ": 0.43, "effective_density_of_conduction_states_at_300_K_per_cm3": 7.1e+18, "distance_to_the_next_conduction_band_of_its_spin_eV": 0.05, "distance_to_the_conduction_bottom_of_the_other_spin_eV": 0.15, "hole_mass_mₑ": 2.8, "hole_masses_by_direction_mₑ": {"in the ab plane": 1.9, "along c": 34}, "hole_density_of_states_mass_mₑ": 3.2, "effective_density_of_valence_states_at_300_K_per_cm3": 1.4e+20, "distance_to_the_next_valence_band_of_its_spin_eV": 0.0, "distance_to_the_valence_top_of_the_other_spin_eV": 1.26}, "ground_state": {"method": "r²SCAN+rVV10", "program": "dft", "energy_above_hull_meV_per_atom": 1, "magnetic_order": "ferromagnetic", "kind_of_order_is_decided_in_this_method": false}, "notes_on_the_results": {"notes": ["Spin–orbit coupling, which is left out, takes much of r²SCAN+rVV10's gap, so the real masses may be far from these, and even several times lighter.", "Two bands of one spin meet at the valence top, to within 5 meV.", "The remaining notes are on the crystal's structure and ground state.", "The magnetic order is undecided, since the lowest states are too close to rank with confidence. The spins lie 8.8 Å or more apart and hardly couple, so they would be paramagnetic at all but the lowest temperatures.", "The gap depends on the order: in r²SCAN+rVV10 and on the same k-points, another state, with opposed spins and no net moment, has a gap that is 0.11 eV wider."]}, "run_times": {"this_property": ["r²SCAN+rVV10 single point with band energies, 5 runs (16 atoms, 108 k-points, spin-polarised): from 65 s (bands at 19 k-points) to 8.8 min (bands at 320 k-points) on 16 vCPUs (Intel Xeon), summing to 21 min.", "BoltzTraP2, band interpolation and Boltzmann transport (16 atoms, 10 bands, 285 irreducible k-points): 5 s on 4 vCPUs (AMD EPYC).", "Together these used 5.6 vCPU-hours."]}}